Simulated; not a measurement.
{"film": "amorphous In–Zn oxide (In:Zn = 1:3)", "defect": "one added H", "method": "Plane-wave PAW DFT in VASP 6.6.1, with the potentials In_d, Ga_d_GW, Zn, O and H, at 450 eV, in a periodic amorphous cell of about 72 metal atoms, made self-consistent at the one k-point (¼, ¼, ¼). Each run begins with a rough one in PBEsol, which in a charged cell gives a BRMIX warning, as it starts from neutral atoms. Every run is a single point at a structure that r²SCAN relaxed in our DFT code, in a cell that a learned potential had quenched. A defect's structure is a minimum from a search about one site. It needn't be the lowest there, nor its charge the stable one. The cell has one defect for about 100 O, and a uniform background cancels any charge. Its O are matched to the perfect film's by the least movement, which also names any vacant site, and a distance from the defect is from the nearest of that site and its H. r²SCAN and LAK are meta-GGAs, and HSE06 is a screened hybrid. A quadrupole coupling, as NMR sees it, is C_Q = eQV_zz/h, where V_zz is the largest principal value in size of the electric field gradient at the nucleus, with the atoms at rest and no spin. η is that tensor's asymmetry, from 0 to 1, and near 1 the sign of C_Q means little. Q is 2.85783 for ²H, −25.58 for ¹⁷O, 772 for ¹¹⁵In, 107 for ⁷¹Ga and 122 for ⁶⁷Zn, in mb (Pyykkö, Mol. Phys. 116, 1328, 2018), the last good to 8%. The cores are frozen, so their polarisation is left out. The atoms described are any H, any hydroxyl's O, the nearest metal to any H on metal and, where electrons are trapped, the nearby metal or pair of metals whose spheres gain most s electrons in r²SCAN. Beside an H, those must also match the metals that hold the electrons in our DFT code. If that leaves no O or no metal, the most changed one is added, which is that within 4 Å whose 1s level the defect moves most, up or down. In, Ga and Zn count as bonded to O within 2.65, 2.35 and 2.5 Å, and to H within 2.45, 2.2 and 2.25, and H to O within 1.3.", "film's_making": "The film is modelled by 7 cubic, periodic and stoichiometric cells of 153 atoms, with no surface and no hydrogen of their own. A learned potential cooled each from a melt, at 30 K/ps from 1,900 to 700 K, at no pressure. Most compositions were cooled more slowly, but those like this one then tend to crystallise. 3 more of this film's cells were dropped for beginning to crystallise. r²SCAN relaxed the cells to zero pressure, though a cube keeps a shear stress of about 1 GPa, and aged them: it put a vacancy (neutral, and +2) or a proton at each O, or a hydride beside each metal atom, relaxed, undid that and relaxed again, and kept any form that was over 0.04 eV lower with no O–O or metal–metal bond. A wider search can still find lower ones. A sputtered or ALD film isn't made so, and its structure may differ.", "known_errors": "Against PySCF's r²SCAN with all electrons in 11 small molecules, the gradients at In, Ga and Zn were on average 10 to 12% too small with the usual potentials, and 2 to 4% with semicore ones, which free the next s and p shells. With either they were about 4% too small at O, and 3% too large at H. In four cells of amorphous InGaZnO₄, semicore potentials raised In's by 10%, Ga's by 9% and Zn's by 4%. No value here is corrected for that. In five defects' cells with the usual potentials, a cutoff of 600 eV or four k-points moved an element's in r²SCAN by under 1% on average. No larger cell was tried, and no second code has repeated a film.", "lab_check": "Against seven measured couplings of Zn, Ga and O in crystalline oxides and hydroxides, r²SCAN's median miss was 20%, which misses our bar of 15%, LAK's 20% and HSE06's 18%. r²SCAN's were 20 to 26% too small at three Ga, 43% at the one Zn, and up to 17% too large at three O. With semicore potentials, which we tried afterwards, its median miss was 18%. We found none at In or H, or in a film.", "series": "Quadrupole couplings: added H atoms in amorphous In–Zn oxide (In:Zn = 1:3)", "cell": {"name": "cell 2, site 122", "atoms_with_no_defect": "In18 Zn54 O81", "side_Å": 12.27, "film's_density_g/cm³": 6.03}, "charge": "−1", "hydrogen_is": "a hydroxyl", "atoms_within_4_Å_of_the_defect_or_described_below,_by_their_numbers_in_this_cell,_xyz_in_Å": "H 153: 0.00 0.00 0.00; O 145: 0.77 -0.31 0.66; O 122: -0.95 0.60 -0.72; Zn 59: -0.65 -0.87 -1.93; In 4: 0.25 2.29 -0.54; Zn 66: 1.43 -2.07 0.15; In 1: -0.13 0.51 2.51; Zn 28: -2.58 0.38 0.31; O 138: 1.20 -1.46 -1.87; O 111: -0.49 2.40 1.63; In 0: 2.80 0.52 0.88; O 114: -2.23 0.00 2.23; O 103: -1.58 -2.50 -1.21; O 143: 1.02 1.66 -2.54; O 96: 2.04 2.52 0.45; Zn 46: 2.29 0.14 -2.40; O 99: 1.88 0.03 2.89; O 98: 3.30 -1.62 0.65; O 139: -3.54 -0.51 -1.18; O 76: -1.66 -0.04 -3.40; O 129: -3.10 2.31 -0.08; O 83: 3.70 0.51 -1.08; In 17: 0.05 -2.71 2.93", "about_this_form": ["In r²SCAN this form's highest filled level lies over the conduction edge or within 0.3 eV of it, so in a larger cell the band may take its electrons.", "Its H is bonded as at charge +1, and metals nearby trap the two further electrons. Except in Ga-rich films with no In, such forms nearly always lie over their site's form at +1 in HSE06, even with the Fermi level at the conduction edge.", "The film doesn't go back once this defect is undone, so its changes include a lasting rearrangement."], "nuclei": [{"nucleus": "²H of atom 153", "is": "a hydroxyl's H", "neighbours_(and_how_many_O_each_metal_has)": "nearest O at 1.060 and 1.33 Å; its O has Zn at 1.95 Å (4 O), In at 2.21 Å (6 O), In at 2.21 Å (5 O)", "C_Q_MHz": {"r²SCAN": 0.093, "LAK": 0.085, "HSE06": 0.091}, "η": {"r²SCAN": 0.15, "LAK": 0.17, "HSE06": 0.15}}, {"nucleus": "¹⁷O of atom 145", "is": "a hydroxyl's O", "neighbours_(and_how_many_O_each_metal_has)": "Zn at 1.95 Å (4 O), In at 2.21 Å (6 O), In at 2.21 Å (5 O); H at 1.060 Å", "from_the_defect_Å": 1.06, "in_the_perfect_film": "Zn at 1.94 Å (3 O), Zn at 2.01 Å (4 O), In at 2.09 Å (5 O), In at 2.40 Å (6 O)", "moved_from_there_Å": 2.24, "in_the_perfect_film_in_r²SCAN": {"C_Q_MHz": -1.41, "η": 0.94}, "C_Q_MHz": {"r²SCAN": 1.89, "LAK": -2.06, "HSE06": 2.01}, "η": {"r²SCAN": 0.99, "LAK": 0.9, "HSE06": 0.92}}, {"nucleus": "¹¹⁵In of atom 17", "is": "a metal with a share of the trapped electrons", "neighbours": "O at 2.17, 2.22, 2.26 and 2.49 Å; nearest metal Zn at 3.07 Å", "from_the_defect_Å": 3.99, "in_the_perfect_film": "O at 2.07, 2.09, 2.12, 2.14 and 2.17 Å; nearest metal Zn at 3.05 Å", "moved_from_there_Å": 0.6, "s_electrons_gained_in_r²SCAN": 0.21, "in_the_perfect_film_in_r²SCAN": {"C_Q_MHz": -141, "η": 0.65}, "C_Q_MHz": {"r²SCAN": 131, "LAK": -148, "HSE06": 143}, "η": {"r²SCAN": 0.9, "LAK": 0.92, "HSE06": 0.97}}], "other_atoms_within_4_Å": {"columns": "the atom (and its neighbours), its distance from the defect in Å, C_Q in MHz in the perfect film in r²SCAN, the same here in r²SCAN, LAK and HSE06, and η here in r²SCAN", "rows": ["O 122 (InZn2, was In3Zn) 1.33 1.55 2.45 -2.23 2.65 0.98", "Zn 59 (4 O) 2.22 -12.5 -14.3 -14.5 -14.8 0.50", "In 4 (5 O) 2.36 -314 216 214 229 0.48", "Zn 66 (4 O, was 3 O) 2.53 45.8 -24.6 -25.1 -25.9 0.78", "In 1 (5 O, was 6 O) 2.57 -199 -167 -165 -178 0.79", "Zn 28 (4 O, was 5 O) 2.62 26.9 -10.6 -11.0 -11.3 0.81", "O 138 (Zn4) 2.65 3.01 1.18 1.12 1.22 0.80", "O 111 (In2Zn2) 2.95 1.92 1.77 1.73 1.78 0.56", "In 0 (6 O) 2.98 121 -79 -78 -82 0.90", "O 114 (In2Zn2) 3.15 3.59 3.47 3.31 3.65 0.34", "O 103 (Zn4) 3.19 1.49 3.91 3.64 4.06 0.48", "O 143 (InZn3) 3.20 -1.27 1.62 1.57 1.68 0.42", "O 96 (In2Zn) 3.27 4.49 5.24 4.94 5.47 0.09", "Zn 46 (4 O) 3.32 -11.7 -7.9 -8.0 -8.1 0.58", "O 99 (In2Zn2) 3.45 -2.80 -3.05 -2.92 -3.14 0.94", "O 98 (InZn3) 3.73 1.71 1.10 1.01 1.20 0.74", "O 139 (Zn4) 3.77 2.15 3.00 2.86 3.08 0.72", "O 76 (Zn4) 3.78 1.77 -2.26 -2.26 -2.28 0.34", "O 129 (Zn4) 3.86 -1.30 2.74 2.65 2.78 0.41", "O 83 (InZn3) 3.88 3.39 2.61 -2.49 2.73 0.96"]}, "run_times": ["r²SCAN ground state, with core levels and field gradients, in VASP, 2 runs (153 to 154 atoms): 330 to 373 s each on 16 vCPUs (Intel Xeon).", "LAK ground state, with core levels and field gradients, in VASP (154 atoms): 677 s on 16 vCPUs (AMD EPYC).", "HSE06 ground state, with core levels and field gradients, in VASP (154 atoms): 3,391 s on 16 vCPUs (AMD EPYC)."]}